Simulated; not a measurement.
{"formula": "Ba2Y2O5", "space_group": "P4/mmm", "property": "band gap", "method": {"name": "HSE06, without phonons or spin–orbit coupling, but for the values that name the coupling", "program": "dft", "known_error": "In our tests on 150 semiconductors to which it gave 1 to 4 eV, HSE06 missed the measured gap by 0.3 eV on average, and was up to about 1 eV too narrow in ionic ones."}, "caution": "The crystal's structure or ground state is in some doubt; see the notes after the results.", "structure": {"cell": {"a": 4.388, "c": 8.414}, "sites": [["Ba", "1a", 0, 0, 0], ["Ba", "1b", 0, 0, 0.5], ["Y", "2h", 0.5, 0.5, 0.2504], ["O", "1c", 0.5, 0.5, 0], ["O", "4i", 0, 0.5, 0.2917]], "relaxed_in": "r²SCAN", "starting_structure": "a calculated one from the Open Quantum Materials Database"}, "values": {"band_gap_eV": 3.54, "gap_type": "direct", "valence_top_at": "M", "conduction_bottom_at": "M", "least_direct_gap_eV": 3.54, "band_gap_with_spin_orbit_eV": 3.54}, "ground_state": {"method": "r²SCAN", "program": "dft", "energy_above_hull_meV_per_atom": 103, "band_gap_eV": 2.54, "magnetic_order": "none"}, "notes_on_the_results": {"notes": ["Spin–orbit coupling doesn't change the gap in r²SCAN on this structure, and so is taken not to change HSE06's.", "The remaining notes are on the crystal's structure and ground state.", "Another structure of this formula, one built by analogy in space group Pbam, lies 52 meV per atom below the crystal."]}, "run_times": {"this_property": ["HSE06 single point with band energies (9 atoms, 64 k-points, bands at 1 k-point): 14 s on 16 vCPUs (AMD EPYC).", "r²SCAN+SOC single point with band energies (9 atoms, 64 k-points, with a search for the band edges over many further k-points): 10 s on 16 vCPUs (AMD EPYC).", "Together these used 6.4 vCPU-minutes.", "Of these, the runs added for a study of the band edges with spin–orbit coupling (methods run: r²SCAN+SOC) used 2.7 vCPU-minutes.", "A calculation may also rest on runs that weren't added for it."]}}